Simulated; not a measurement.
{"formula": "Rb2YScTe4", "space_group": "P2/m", "property": "point defect", "of": {"defect": "Zr on Y's site"}, "method": {"name": "r²SCAN+rVV10 supercell at one k-point, searched from several starting structures in PBEsol, corrected for its size, and set against HSE06's band edges", "program": "VASP 6.6.1, with our DFT code for the band edges and the permittivity, and pydefect 0.10.1 for the correction"}, "notes": ["Charges from +1 to −3 were calculated, in a supercell of 48 atoms whose images lie 9.8 Å apart. There, at one mean-value k-point, away from Γ, VASP relaxed 20 defect structures with PBEsol, and then, with r²SCAN+rVV10, the best at each charge that the defect held. A relaxation stops, often at its first step in the second functional, once it is predicted to gain under 4 meV more in the first or 8 meV in the second, and that gain is counted. One that runs out of steps may have up to 50 meV left. The size correction (after Kumagai and Oba) uses a static permittivity of 7.7 to 15.2 by axis.", "Where Zr has a partly filled d or f shell, its levels are less sure, since r²SCAN misplaces such a shell.", "The remaining notes are on the crystal's structure and ground state.", "The gap in r²SCAN+rVV10 is typically 20 to 30% too narrow, by our tests.", "With spin–orbit coupling a gap in r²SCAN+rVV10 is usually too narrow, so it needn't be nearer the real one than the gap without."], "caution": "Some of these results are doubtful; see the notes after them.", "structure": {"cell": {"a": 7.622, "b": 4.396, "c": 8.789, "beta": 106.77}, "sites": [["Rb", "1a", 0, 0, 0], ["Rb", "1e", 0.5, 0.5, 0], ["Y", "1f", 0, 0.5, 0.5], ["Sc", "1g", 0.5, 0, 0.5], ["Te", "2m", 0.2433, 0, 0.6993], ["Te", "2n", 0.2786, 0.5, 0.306]], "relaxed_in": "r²SCAN+rVV10", "starting_structure": "a calculated one from the Alexandria database"}, "values": {"host_band_gap_eV": 1.76, "stable_charges": [1, 0, -1], "transition_levels": [{"charges": "+1/0", "above_valence_band_eV": 1.19, "below_conduction_band_eV": 0.57}, {"charges": "0/-1", "above_valence_band_eV": 1.67, "below_conduction_band_eV": 0.1}], "formation_energy_with_fermi_level_at_valence_band_top_eV": {"+1": -0.93, "0": 0.27, "-1": 1.93, "-2": 3.93}, "formation_energy_with_fermi_level_in_mid_gap_eV": -0.04, "growth_for_these_energies": {"favours_the_defect": "most", "chemical_potentials_from_elements_at_0_K_eV": {"Zr": -0.81, "Y": -2.72}, "in_equilibrium_with": ["the phases into which the crystal would decompose, in its place", "solid RbYTe₂ (structure by analogy)", "solid Rb₄ZrTe₄ from Alexandria", "solid RbZr₆Te₈ (structure by analogy)", "solid Rb₂ZrTe₃ from the Materials Project"]}, "unpaired_electrons": {"+1": 0, "0": 1, "-1": 2}, "capture_of_a_carrier": {"charge_before": 0, "captures": "hole", "zero_phonon_line_eV": 1.19, "relaxation_energy_eV": 0.25, "mean_phonon_energy_meV": 20, "huang_rhys_factor": 12.9, "classical_barrier_to_nonradiative_capture_eV": 0.87, "emission_peak_if_radiative_eV": 0.94, "emission_width_at_300_K_eV": 0.28}}, "ground_state": {"method": "r²SCAN+rVV10", "program": "our DFT code", "energy_above_hull_meV_per_atom": 8, "magnetic_order": "none"}, "notes_on_the_results": {"notes": ["Aligned by the mean electrostatic potential, HSE06's valence-band top lies 0.20 eV below r²SCAN+rVV10's, and its conduction-band bottom 0.25 eV above r²SCAN+rVV10's, whose gap is 1.31 eV with the supercell's settings. These values leave out spin–orbit coupling, which narrows the ground state's gap by 0.29 eV. Unless it is said below, a deep level stays put while those edges move, so its depth changes by that edge's shift.", "At a charge of +1, it has 6 Te at 2.94 Å, where Y had 6 Te at 3.08 Å. At a charge of 0, with one unpaired electron and 73% of the atoms' spin on one Zr, it has 6 Te at 2.99 to 3.02 Å, where Y had 6 Te at 3.08 Å. At a charge of −1, with two unpaired electrons and 54% of the atoms' spin on one Zr, it has 6 Te at 3.01 to 3.04 Å, where Y had 6 Te at 3.08 Å.", "These energies put the crystal 8 meV per atom above its competing phases of other formulas, which is within the functional's error, so it is taken as level with them, which narrows the chemical potentials' range or fixes them.", "At a charge of 0 the defect can capture a hole from the valence-band top, which frees 1.19 eV. The atoms then move, by 2.1 amu^½ Å in mass-weighted distance, and give 0.25 eV to phonons, so the emission peaks at 0.94 eV. Of that relaxation, 0.12 eV is the correction for the cell's size, mostly for the ions' polarisation beyond it. The motion and its forces are only those within the cell. By the forces that set off that motion, the phonons' mean energy is 20 meV, and so the Huang–Rhys factor is 13. That makes the band 0.17 eV wide at half its height in the cold, and 0.28 eV at 300 K. The two states' parabolas cross 0.87 eV up, which is the classical barrier to capture without light. Any error in HSE06's gap passes into these energies. Stiff modes rule the phonons' mean energy, so the Huang–Rhys factor is a lower bound. In our tests in GaN, this method's emission peaks were 0.15 to 0.9 eV too low.", "With the Fermi level at the valence-band top, the formation energy is 7.45 eV at a charge of −3. By these runs that charge is never stable, and in a larger cell the defect may not keep it.", "With the Fermi level less than 0.93 eV above the valence-band top its energy is below zero, so it would form until it had pushed the Fermi level back.", "At a charge of −2, where it isn't stable, the last carriers may be the band's own, which only so small a cell holds near the defect. The level (0/−1) lies inside r²SCAN's own conduction band, and would leave the gap if it moved with that edge to HSE06's. The level (0/−1) lies so near the conduction-band bottom that the charge −1 may not be stable. Each charge's spin was chosen at a k-point that splits degenerate levels, and in PBEsol unless another came close there, so a higher one may be the true one. Only the nearest neighbours are listed, so longer bonds may be left out."], "on_the_method": {"known_error": "Twenty donors' levels were 0.15 eV from measured ones on average, but the seven deeper than 0.1 eV were 0.4 off and the worst 1.4; formation energies were 0.5 eV off for Schottky and Frenkel pairs, nearly all in halides, and a like calculation of neutral oxygen vacancies was 0.8 eV off."}}, "run_times": {"this_property": ["Our DFT code, r²SCAN single point, 2 runs (8 atoms): 12 s (36 k-points) and 16 s (140 k-points) on 4 vCPUs (Intel Xeon).", "Our DFT code, r²SCAN single point with band energies (8 atoms, 36 k-points, bands at 96 k-points): 5 s on 16 vCPUs (AMD EPYC).", "Our DFT code, r²SCAN single point with band energies, 2 runs (8 atoms): 12 s (36 k-points, bands at 21 k-points) and 15 s (72 k-points, bands at 4 k-points) on 4 vCPUs (Intel Xeon).", "Our DFT code, HSE06 single point with band energies (8 atoms, 48 k-points, bands at 2 k-points): 2.4 min on 16 vCPUs (Intel Xeon).", "Our DFT code, r²SCAN DFPT Γ-point phonons, permittivity and Born charges with their ground state (8 atoms, 80 k-points, further k-points of its own for the field's response): 43 s on 16 vCPUs (AMD EPYC).", "pydefect, finite-size charge corrections, 31 runs: 2 to 6 s each on 4 vCPUs (AMD EPYC), summing to 1.9 min.", "Its runs, timed or not, include those on the perfect crystal, and any on an element, but not those behind its hull of competing phases."]}}